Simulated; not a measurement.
{"formula": "Li10ZnP4S16", "space_group": "P1", "property": "refractive index and optical absorption", "method": {"name": "r²SCAN by independent particles, moved to HSE06's gap, without excitons, local fields, phonons or spin–orbit coupling", "program": "dft", "known_error": "In our tests on 54 crystals with direct gaps over 1.2 eV, it missed the refractive index measured below the gap by 3% on average, while Abbe numbers were about a quarter too high, and absorption near the edge was often only half the measured."}, "notes": ["The onsets share the error of HSE06's gap. In our tests on 150 semiconductors to which it gave 1 to 4 eV, HSE06 missed the measured gap by 0.3 eV on average, and was up to about 1 eV too narrow in ionic ones.", "The remaining notes are on the crystal's structure and ground state.", "The gap in r²SCAN is typically 20 to 30% too narrow, by our tests."], "structure": {"cell": {"a": 6.111, "b": 7.851, "c": 12.883, "alpha": 90.46, "beta": 90.34, "gamma": 90.16}, "sites": [["Li", "1a", 0, 0, 0], ["Li", "1a", 0.003, 0.0074, 0.5085], ["Li", "1a", 0.0069, 0.5173, 0.4992], ["Li", "1a", 0.012, 0.2605, 0.2693], ["Li", "1a", 0.0076, 0.233, 0.7641], ["Li", "1a", 0.4342, 0.9302, 0.8319], ["Li", "1a", 0.502, 0.5119, 0.1846], ["Li", "1a", 0.5077, 0.0179, 0.1819], ["Li", "1a", 0.5151, 0.7794, 0.4275], ["Li", "1a", 0.9965, 0.5163, 0.002], ["Zn", "1a", 0.5075, 0.4935, 0.6892], ["P", "1a", 0.0099, 0.7469, 0.7518], ["P", "1a", 0.5013, 0.2573, 0.438], ["P", "1a", 0.4979, 0.2733, 0.9345], ["P", "1a", 0.9992, 0.7634, 0.2559], ["S", "1a", 0.1059, 0.5463, 0.183], ["S", "1a", 0.1103, 0.9765, 0.1812], ["S", "1a", 0.1122, 0.7658, 0.4061], ["S", "1a", 0.116, 0.7526, 0.9011], ["S", "1a", 0.1204, 0.522, 0.6815], ["S", "1a", 0.15, 0.9514, 0.6829], ["S", "1a", 0.1607, 0.2609, 0.9379], ["S", "1a", 0.1659, 0.2591, 0.4416], ["S", "1a", 0.5964, 0.2484, 0.7793], ["S", "1a", 0.6062, 0.0494, 0.9965], ["S", "1a", 0.6021, 0.4901, 0.0008], ["S", "1a", 0.6092, 0.2669, 0.2877], ["S", "1a", 0.6111, 0.0563, 0.5189], ["S", "1a", 0.6094, 0.4821, 0.5114], ["S", "1a", 0.6639, 0.7658, 0.2536], ["S", "1a", 0.6771, 0.7539, 0.7247]], "relaxed_in": "r²SCAN", "starting_structure": "a calculated one from the Materials Project"}, "values": {"refractive_index_at_long_wavelengths": 2.08, "electronic_permittivity": 4.32, "refractive_index_at_589_nm": 2.15, "refractive_index_at_589_nm_by_polarisation": {"at 49° from b": 2.14, "at 44° from c": 2.15, "at 39° from a": 2.16}, "birefringence_at_long_wavelengths": 0.019, "birefringence_at_589_nm": 0.022, "abbe_number": 22, "onset_of_direct_absorption_at_1_per_μm_eV": 4.12, "onset_above_band_gap_eV": 0.29, "onset_of_direct_absorption_at_10_per_μm_eV": 4.84, "direct_absorption_at_589_nm_per_μm": 0, "efficiency_of_an_ideal_solar_cell_0.5_μm_thick_by_direct_absorption_percent": 0.0}, "ground_state": {"method": "r²SCAN", "program": "dft", "energy_above_hull_meV_per_atom": 11, "magnetic_order": "none"}, "notes_on_the_results": {"notes": ["Every transition is moved up by 0.73 eV, which makes the least direct gap 3.83 eV, as in HSE06. That is also its band gap.", "The transition across r²SCAN's least direct gap, at Γ, is forbidden or nearly so: its Kane energy 2|p|²/m is under 0.01 eV. The first transition at that point whose mean Kane energy is 1 eV or more lies 1.11 eV higher.", "Some polarisation reaches 1 per μm at 4.07 eV, and at 4.21 eV all of them do, a spread of 0.14 eV. The first polarisation lies at 40° from c and the last nearly perpendicular to the bc plane, 89° apart.", "Up to 11 eV, the mean ε₂, smoothed by 0.1 eV, has peaks of 6.3 at 6.1 eV and 7.8 at 8.7 eV."]}, "run_times": {"this_property": ["HSE06 single point with band energies (31 atoms, 12 k-points, bands at 9 k-points): 50 s on 32 vCPUs (Intel Xeon).", "r²SCAN single point with independent-particle optics (31 atoms, 30 k-points, 198 bands, k·p interpolation between the k-points): 42 s on 16 vCPUs (AMD EPYC).", "r²SCAN single point with independent-particle optics (31 atoms, 30 k-points, 1 k-point for the optics, 56 empty bands): 19 s on 16 vCPUs (AMD EPYC).", "Together these used 43 vCPU-minutes."]}}